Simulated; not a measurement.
{"formula": "Cs2Be2O3", "space_group": "P2_1/c", "property": "electric field gradients and quadrupole couplings", "method": {"name": "r²SCAN", "program": "dft", "known_error": "In our tests on 74 crystals, 83 quadrupole couplings of various elements lay typically 10% from the measured ones, and within 25% four times in five, though small ones can be far off."}, "notes": ["The gradients are for atoms at rest. Vzz is the tensor's principal value of largest size. A coupling is the size of eQVzz/h, for the isotope's tabulated quadrupole moment Q (Stone, IAEA, INDC(NDS)-0833, 2021). A site's number counts its element's sites in the structure's order.", "The remaining notes are on the crystal's structure and ground state.", "The gap in r²SCAN is typically 20 to 30% too narrow, by our tests."], "caution": "The crystal's structure or ground state is in some doubt; see the notes after the results.", "values": {"sites": {"Cs": {"Vzz_1e21_V_per_m2": -7.47, "asymmetry": 0.47, "isotope": "133Cs", "quadrupole_coupling_size_MHz": 0.619, "highest_NQR_line_MHz": 0.13}, "Be": {"Vzz_1e21_V_per_m2": 1.21, "asymmetry": 0.19, "isotope": "9Be", "quadrupole_coupling_size_MHz": 1.54, "highest_NQR_line_MHz": 0.776}, "O1": {"Vzz_1e21_V_per_m2": -4.51, "asymmetry": 0.21, "Vzz_axis": "at 89° to its shortest bond (to Be)", "isotope": "17O", "quadrupole_coupling_size_MHz": 2.79, "highest_NQR_line_MHz": 0.831}, "O2": {"Vzz_1e21_V_per_m2": 1.62, "asymmetry": 0.52, "Vzz_axis": "at 83° to its shortest bond (to Be)", "isotope": "17O", "quadrupole_coupling_size_MHz": 1.01, "highest_NQR_line_MHz": 0.288}}}, "structure": {"cell": {"a": 4.967, "b": 9.46, "c": 6.77, "beta": 115.24}, "sites": [["Cs", "4e", 0.2299, 0.1542, 0.4326], ["Be", "4e", 0.3014, 0.5041, 0.5016], ["O", "2a", 0, 0, 0], ["O", "4e", 0.3943, 0.5477, 0.3151]], "relaxed_in": "r²SCAN", "starting_structure": "a calculated one, made by putting other elements into a structure from the Materials Project or the Crystallography Open Database and relaxing it with the learned potential PET-OMat"}, "ground_state": {"method": "r²SCAN", "program": "dft", "energy_above_hull_meV_per_atom": 25, "magnetic_order": "none"}, "notes_on_the_results": {"notes": ["By Löwdin's projections, O1's p orbital along the axis of Vzz holds 1.73 electrons, and the two across it 1.65 each on average; O2's p orbital along the axis of Vzz holds 1.66 electrons, and the two across it 1.68 each on average. These counts move charge from anions to cations, so they compare only between sites with like neighbours, and to about 0.03 electron. In our tests an imbalance of under 0.2 electron followed the gradient poorly.", "The remaining notes are on the crystal's structure and ground state.", "The crystal lies 25 meV per atom above another structure of this formula, one built by analogy with a form of Rb₂Fe₂O₃, in space group Pnma."]}, "run_times": {"this_property": ["r²SCAN single point with electric field gradients (14 atoms, 144 k-points): 8 s on 16 vCPUs (Intel Xeon).", "r²SCAN single point (14 atoms, 144 k-points): 11 s on 16 vCPUs (Intel Xeon).", "Together these used 5.1 vCPU-minutes."]}}